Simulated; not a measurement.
{"molecule": "CoBr2", "what": "How cobalt dibromide ionises, takes up an electron and breaks into ions, in the gas", "formula": "Br2Co", "about": "Each species is calculated as one molecule in vacuum, in its lowest form found. Molecules are chosen to fill series, and some have never been made.", "series": ["The ions of MBr2, in the gas", "The ions of CoX2, in the gas", "The ions of CoCl₂₋ₙBrₙ, in the gas", "The ions of CoBrₙ, in the gas", "Ions by the loss of Br from MBr2, in the gas", "Ions by the loss of X from CoX2, in the gas", "Ions by the loss of Br from CoBrₙ, in the gas"], "method": {"program": "PySCF 2.15.1, with density fitting. Our own code converges most of its orbitals, by direct minimisation, moves the atoms, and does some of its sums in a faster order.", "structures": "Relaxed in ωB97X-D3(BJ) and def2-TZVP (def2-SVP on C and H past 12 atoms), with core potentials beyond Kr, and with diffuse s and p functions for an anion. Differences of its forces gave the harmonic vibrations. Hirshfeld's charges and spins rest on spherical, spin-restricted Hartree–Fock atoms in their ground configurations, with fractional fillings.", "search": "A neutral's shapes, conformers and spins were searched with the learned potential OrbMol-v2, and then with DFT. Each ion was relaxed in its likely spins, first in def2-SVP, from the neutral's structure, from forms that the potential proposed and, with up to 8 atoms, from stretched and bent ones. It's the lowest form that any start reached, even if its bonds changed. Other isomers weren't searched for, and may lie lower.", "energies": "Differences of single points on those structures, with all electrons and scalar relativity (X2C), in x2c-TZVPPall with diffuse s, p and d functions (on H, x2c-TZVPall with a diffuse s). Each electronic state is the lowest found in ωB97X-D3(BJ), and the other methods start from it. Open shells are unrestricted, and so is a singlet where that was found to lower it. The main method is ωB97M-V, whose VV10 term is added after convergence, and B2GP-PLYP is a double hybrid. Each species has the spin that is lowest in ωB97M-V, unless all three other functionals put another lower. PBE0, and r²SCAN more so, tend to spread a hole or an extra electron too widely, which makes such ions too stable. An anion counts only if it holds its electron, in ωB97M-V and at its own structure, since the energy of one that doesn't depends on the basis.", "CCSD(T)": "On BHandHLYP's determinant of the same state, in x2c-QZVPPall with diffuse s to f functions (on H, x2c-TZVPPall with diffuse s and p). The empty orbitals are cut to the natural ones with fillings over about 10⁻⁴, and MP2 adds the rest. The valence is correlated, with the outer core of groups 1 to 12 and the filled d shell of groups 13 and 14. It isn't extrapolated to a complete basis.", "shared_terms": "Every method's value includes the same spin–orbit shift, from two-component X2C with Boettger's screening, in a split-valence basis, with 30% exact and 70% non-collinear Slater exchange, whose spin part is scaled where a transition metal's spin would otherwise change. In tests that scaling itself lowered a state by up to 0.14 eV (2% of an ionisation energy), and which states had it isn't recorded. The shift can also miss much of a degenerate level's lowering, which matters most in small radicals of heavy metals. Adiabatic values and thresholds are for 0 K, with the same unscaled zero-point energies. Vertical ones have none. An affinity is positive where the anion lies below the neutral.", "neutrals_whose_search_was_refined_in_PBE0-D3(BJ)_in_dft": ["CoBr2", "CoBr"]}, "checks_against_measurements": ["On 24 measured vertical ionisation energies of transition metals' compounds (d⁰ and d¹⁰ halides and oxides, metallocenes and two carbonyls), ωB97M-V is off by a mean of 0.22 eV (2.3%), which passes the limit of 5% that was set beforehand, as do its trends. It had no case like this one, so this counts as unchecked.", "On 23 measured adiabatic ionisation energies of transition metals' compounds (small oxides, carbonyls, Cp compounds and three monofluorides), ωB97M-V is off by a mean of 0.22 eV (2.9%), which passes the limit of 5% that was set beforehand, as do its trends. It had no case like this one, so this counts as unchecked.", "On 36 measured adiabatic electron affinities of transition metals' compounds (mostly oxides and carbonyls, with only two halides), ωB97M-V is off by a mean of 0.20 eV (9.8%), which passes the limit of 12% that was set beforehand, as do its trends. It had no case like this one, so this counts as unchecked.", "On 14 measured vertical detachment energies (two thirds of them of metal halides' closed-shell anions), ωB97M-V is off by a mean of 0.13 eV (2.7%), but that is too few to judge. It gave no value for 1 more. Its mean signed error is -2.0%, and its largest is 0.22 eV. Its differences between related molecules are 17% off, and 5 of the 5 that are clearly not zero have the right sign. The other methods' mean errors are PBE0-D3(BJ) 11.1% on 14, r²SCAN-D4 15.0% on 14, B2GP-PLYP-D3(BJ) 5.4% on 14, CCSD(T) 1.2% on 14.", "On 16 measured thresholds of dissociative ionisation (of halomethanes, three hydrides and three carbonyls), ωB97M-V is off by a mean of 0.25 eV (2.1%), which passes the limit of 3% that was set beforehand, as do its trends. It had no case like this one, so this counts as unchecked.", "Vertical affinities and the other thresholds have no check of their own."], "check_of_the_search": "120 of these molecules, of up to 25 atoms, were drawn at random and calculated again from other starts, with twice the search. Of 63 main-group ones, 59 kept their ionisation energies and adiabatic affinity within 0.05 eV (about 0.5% of an ionisation energy), and in 1 a value changed by over 0.2 eV or only one search found the ion. Of 57 with a transition metal, 54 kept their ionisation energies and adiabatic affinity within 0.05 eV (about 0.5% of an ionisation energy), and in none a value changed by over 0.2 eV or only one search found the ion.", "check_in_a_second_code": "Psi4 1.11 repeated ωB97M-V's single points for 56 small molecules drawn at random, from its own first guess and with no search for the electronic state. Of 99 adiabatic ionisation energies and affinities, 88 agree within 0.02 eV (about 0.2% of an ionisation energy, or 1% of an affinity), and 9 differ by over 0.1 eV. In 8 of those Psi4's total energies are the higher, as they would be if it stopped in a higher state. The median difference is 0.3 meV. ", "doubts": ["Some of these results are doubtful; see the notes after them."], "ionisation": {"vertical_ionisation_energy": {"eV": {"ωB97M-V": 10.51, "PBE0-D3(BJ)": 10.01, "r²SCAN-D4": 9.56, "B2GP-PLYP-D3(BJ)": 10.08, "CCSD(T)": 10.22}, "agreement": "They agree on its sign, and span 0.95 eV (9% of ωB97M-V's).", "of_which_eV": {"spin–orbit": -0.02}}, "adiabatic_ionisation_energy": {"eV": {"ωB97M-V": 10.45, "PBE0-D3(BJ)": 9.96, "r²SCAN-D4": 9.53, "B2GP-PLYP-D3(BJ)": 10.04, "CCSD(T)": 10.18}, "agreement": "They agree on its sign, and span 0.92 eV (9% of ωB97M-V's).", "of_which_eV": {"zero-point": 0.0, "spin–orbit": -0.02}}, "the_ion's_relaxation_from_the_neutral's_structure_in_ωB97M-V_eV": -0.06, "the_orbital_that_is_emptied_in_ωB97M-V": {"percent_on": {"Co 3d": 77, "Co 4s": 17, "Br 4p": 6}, "rms_radius_Å": 1.0, "without_that_electron_it_is_a": "quintet"}}, "attachment": {"vertical_electron_affinity": {"eV": {"ωB97M-V": 2.61, "PBE0-D3(BJ)": 2.49, "r²SCAN-D4": 2.59, "B2GP-PLYP-D3(BJ)": 2.86, "CCSD(T)": 2.59}, "agreement": "They agree on its sign, and span 0.37 eV (14% of ωB97M-V's).", "of_which_eV": {"spin–orbit": 0.0}}, "adiabatic_electron_affinity": {"eV": {"ωB97M-V": 2.67, "PBE0-D3(BJ)": 2.54, "r²SCAN-D4": 2.61, "B2GP-PLYP-D3(BJ)": 2.91, "CCSD(T)": 2.62}, "agreement": "They agree on its sign, and span 0.37 eV (14% of ωB97M-V's).", "of_which_eV": {"zero-point": 0.01, "spin–orbit": 0.0}}, "anion's_vertical_detachment_energy": {"eV": {"ωB97M-V": 2.78, "PBE0-D3(BJ)": 2.65, "r²SCAN-D4": 2.75, "B2GP-PLYP-D3(BJ)": 2.99, "CCSD(T)": 2.73}, "agreement": "They agree on its sign, and span 0.34 eV (12% of ωB97M-V's).", "of_which_eV": {"spin–orbit": 0.0}}, "the_ion's_relaxation_from_the_neutral's_structure_in_ωB97M-V_eV": -0.05, "the_extra_electron's_orbital_in_the_relaxed_anion_in_ωB97M-V": {"percent_on": {"Co 3d": 95, "Br 4p": 4}, "rms_radius_Å": 0.9, "without_that_electron_it_is_a": "quartet"}}, "breaking": {"a_threshold_is": "The least energy that an electron has to bring, for two parts at rest in their lowest forms. An ion can appear later than that, since no barrier or rate of breaking is calculated, and attachment happens only at the molecule's resonances, which aren't calculated either. A negative threshold means that the step gives out energy. To break a bond into neutrals or an ion pair, an electron usually has to excite the molecule first, which can take several eV more than the energy given. Only the breaks that are listed were calculated, and another, such as one within a ligand or the loss of H2 or HX, may need less.", "breaks": [{"parts": [{"species": "CoBr", "name": "cobalt monobromide", "spins": {"CoBr": "triplet", "CoBr⁺": "quartet", "CoBr⁻": "quartet"}, "in_ωB97M-V_eV": {"adiabatic ionisation energy": 8.64, "adiabatic electron affinity": 1.37}}, {"species": "Br", "name": "bromine atom", "spins": {"Br": "doublet", "Br⁺": "triplet", "Br⁻": "singlet"}, "in_ωB97M-V_eV": {"adiabatic ionisation energy": 11.71, "adiabatic electron affinity": 3.23}}], "thresholds": [{"bond dissociation energy at 0 K": "CoBr2 → CoBr + Br", "eV": {"ωB97M-V": 3.44, "PBE0-D3(BJ)": 3.64, "r²SCAN-D4": 3.75, "B2GP-PLYP-D3(BJ)": 4.04, "CCSD(T)": 3.7}, "agreement": "They agree on its sign, and span 0.60 eV (17% of ωB97M-V's).", "of_which_eV": {"zero-point": -0.03, "spin–orbit": -0.24}}, {"dissociative ionisation": "e⁻ + CoBr2 → CoBr⁺ + Br + 2 e⁻", "eV": {"ωB97M-V": 12.09, "PBE0-D3(BJ)": 12.1, "r²SCAN-D4": 12.23, "B2GP-PLYP-D3(BJ)": 12.13, "CCSD(T)": 12.23}, "agreement": "They agree on its sign, and span 0.14 eV (1% of ωB97M-V's).", "of_which_eV": {"zero-point": -0.02, "spin–orbit": -0.16}, "dissociation_energy_of_CoBr2⁺_into_these_in_ωB97M-V_eV": 1.63}, {"dissociative ionisation": "e⁻ + CoBr2 → CoBr + Br⁺ + 2 e⁻", "eV": {"ωB97M-V": 15.15, "PBE0-D3(BJ)": 15.39, "r²SCAN-D4": 15.56, "B2GP-PLYP-D3(BJ)": 15.72, "CCSD(T)": 15.37}, "agreement": "They agree on its sign, and span 0.57 eV (4% of ωB97M-V's).", "of_which_eV": {"zero-point": -0.03, "spin–orbit": -0.29}, "dissociation_energy_of_CoBr2⁺_into_these_in_ωB97M-V_eV": 4.7}, {"dissociative attachment": "e⁻ + CoBr2 → CoBr⁻ + Br", "eV": {"ωB97M-V": 2.07, "PBE0-D3(BJ)": 2.17, "r²SCAN-D4": 2.16, "B2GP-PLYP-D3(BJ)": 2.28, "CCSD(T)": 2.19}, "agreement": "They agree on its sign, and span 0.21 eV (10% of ωB97M-V's).", "of_which_eV": {"zero-point": -0.03, "spin–orbit": -0.15}, "dissociation_energy_of_CoBr2⁻_into_these_in_ωB97M-V_eV": 4.74}, {"dissociative attachment": "e⁻ + CoBr2 → CoBr + Br⁻", "eV": {"ωB97M-V": 0.21, "PBE0-D3(BJ)": 0.38, "r²SCAN-D4": 0.42, "B2GP-PLYP-D3(BJ)": 0.81, "CCSD(T)": 0.44}, "agreement": "They agree on its sign, and span 0.60 eV (286% of ωB97M-V's).", "of_which_eV": {"zero-point": -0.03, "spin–orbit": -0.09}, "dissociation_energy_of_CoBr2⁻_into_these_in_ωB97M-V_eV": 2.89}, {"ion pair": "e⁻ + CoBr2 → CoBr⁺ + Br⁻ + e⁻", "eV": {"ωB97M-V": 8.86, "PBE0-D3(BJ)": 8.84, "r²SCAN-D4": 8.9, "B2GP-PLYP-D3(BJ)": 8.9, "CCSD(T)": 8.97}, "agreement": "They agree on its sign, and span 0.13 eV (1% of ωB97M-V's).", "of_which_eV": {"zero-point": -0.02, "spin–orbit": 0.0}}]}], "notes": ["In ωB97M-V the lowest dissociative ionisation here is e⁻ + CoBr2 → CoBr⁺ + Br + 2 e⁻, at 12.09 eV. It's the lowest in the other methods too.", "In ωB97M-V the lowest dissociative attachment here is e⁻ + CoBr2 → CoBr + Br⁻, at 0.21 eV. It's the lowest in the other methods too."]}, "structures": [{"species": "CoBr2", "spin": "quartet", "⟨S²⟩_in_ωB97M-V": 3.76, "in_ωB97X-D3(BJ)": {"parts": [{"part": "Co", "count": 1, "Hirshfeld_charge_e": 0.39, "Hirshfeld_spin": 2.67}, {"part": "Br", "count": 2, "distances_Å": {"Co–Br": 2.227}, "Hirshfeld_charge_e": -0.19, "Hirshfeld_spin": 0.16}], "angles_degrees": {"Br–Co–Br": [180]}, "zero_point_energy_eV": 0.047, "harmonic_wavenumbers_cm⁻¹": "60 60 221 413", "atoms_Å": "Co 0.000 0.000 0.000; Br -1.104 -1.870 -0.493; Br 1.105 1.870 0.492"}}, {"species": "CoBr2⁺", "spin": "quintet", "⟨S²⟩_in_ωB97M-V": 6.02, "spins_relaxed": ["singlet", "triplet", "quintet", "septet"], "electronic_energies_of_other_low_spins_over_this_one_eV": {"triplet": {"ωB97M-V": 0.09, "PBE0-D3(BJ)": 0.4, "r²SCAN-D4": 0.84, "B2GP-PLYP-D3(BJ)": 0.52, "note": "This is a mixture of spins (⟨S²⟩ is 2.79 in ωB97M-V), so the pure triplet's gap may differ much."}}, "starts_relaxed": {"by the learned potential": 52, "by DFT": 15}, "in_ωB97X-D3(BJ)": {"parts": [{"part": "Co", "count": 1, "Hirshfeld_charge_e": 0.63, "Hirshfeld_spin": 2.85}, {"part": "Br", "count": 2, "distances_Å": {"Co–Br": 2.181}, "Hirshfeld_charge_e": 0.19, "Hirshfeld_spin": 0.57}], "angles_degrees": {"Br–Co–Br": [179]}, "zero_point_energy_eV": 0.043, "harmonic_wavenumbers_cm⁻¹": "39 41 215 398", "atoms_Å": "Co 0.000 0.000 0.000; Br -1.102 -1.823 -0.467; Br 1.073 1.844 0.457"}}, {"species": "CoBr2⁻", "spin": "triplet", "⟨S²⟩_in_ωB97M-V": 2.02, "spins_relaxed": ["singlet", "triplet", "quintet"], "starts_relaxed": {"by the learned potential": 24, "by DFT": 12}, "in_ωB97X-D3(BJ)": {"parts": [{"part": "Co", "count": 1, "Hirshfeld_charge_e": -0.1, "Hirshfeld_spin": 1.93}, {"part": "Br", "count": 2, "distances_Å": {"Co–Br": 2.314}, "Hirshfeld_charge_e": -0.45, "Hirshfeld_spin": 0.03}], "angles_degrees": {"Br–Co–Br": [180]}, "zero_point_energy_eV": 0.041, "harmonic_wavenumbers_cm⁻¹": "78 79 178 324", "atoms_Å": "Co 0.000 0.000 0.000; Br 1.970 0.940 -0.768; Br -1.970 -0.935 0.775"}}], "notes_on_the_results": {"doubts": ["The triplet of CoBr2⁺ lies too close to its quintet to be sure of its spin.", "In the reference determinant of B2GP-PLYP-D3(BJ), CoBr is a mixture of spins (⟨S²⟩ is 2.90, against 2.00 for a pure triplet), which makes B2GP-PLYP-D3(BJ) less sure.", "In B2GP-PLYP-D3(BJ), CoBr slid away from the electronic state that it started in.", "In r²SCAN-D4, CoBr⁺ slid away from the electronic state that it started in.", "The methods disagree on the spin of CoBr⁻: the doublet is lower in B2GP-PLYP-D3(BJ), by up to 0.02 eV. The relaxed CoBr⁻ is taken as the quartet in every method."]}, "run_times": ["ωB97X-D3(BJ) relaxations of a neutral species, with its vibrations, and its single points in four functionals and with spin–orbit coupling, and its ions at that structure, its Hartree–Fock orbitals and its dipole in small fields, in PySCF, 3 runs (1 to 3 atoms): 18 to 697 s each on 4 vCPUs (AMD EPYC).", "CCSD(T) in a quadruple-zeta basis, in PySCF, 9 runs (2 to 3 atoms): 71 to 538 s each on 8 vCPUs (AMD EPYC, Intel Xeon).", "search over the ions' shapes, conformers and spins, with the learned potential OrbMol-v2 (3 atoms): 32 s on 4 vCPUs (AMD EPYC).", "ωB97X-D3(BJ) relaxations of a cation, with its vibrations, and its single points in four functionals and with spin–orbit coupling, in PySCF, 3 runs (1 to 3 atoms): 17 to 904 s each on 4 vCPUs (AMD EPYC, Intel Xeon).", "ωB97X-D3(BJ) relaxations of an anion, with its vibrations, and its single points in four functionals and with spin–orbit coupling, in PySCF, 3 runs (1 to 3 atoms): 22 to 1,271 s each on 4 vCPUs (AMD EPYC).", "CCSD(T) in a quadruple-zeta basis, in PySCF, 3 runs (1 atoms): 13 to 16 s each on 4 vCPUs (AMD EPYC)."]}